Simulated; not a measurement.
{"formula": "NaNiTc2O8", "space_group": "C2/m", "property": "magnetic ground state among collinear orders", "method": {"name": "r²SCAN+U (U = 2.4 eV on Ni)", "program": "dft", "known_error": "On oxides and halides with a U in our tests, it told rightly whether a magnet has a net moment or is an antiferromagnet in 158 of 184, missed measured ordered moments by 0.3 μB on average, and gave an order to 10 of 11 that really have none. Its competing phases and elements may have used any of our builds. Put on one zero, their energies agreed within 0.13 meV per atom in nine of ten, but about one magnetic run in fifty ended in another state."}, "notes": ["The moments are spins alone, and a site's is that within a sphere whose radius is about 0.4 of its atom's shortest bond.", "With a U, an order of the d orbitals can distort a crystal far more than it really does."], "caution": "Some of these results are doubtful; see the notes after them.", "structure": {"cell": {"a": 8.783, "b": 5.715, "c": 6.818, "beta": 90.37}, "sites": [["Na", "2a", 0, 0, 0], ["Ni", "2c", 0, 0, 0.5], ["Tc", "4i", 0.3596, 0, 0.7346], ["O", "4i", 0.2258, 0, 0.5466], ["O", "4i", 0.266, 0, 0.9528], ["O", "8j", 0.0258, 0.2488, 0.2842]], "relaxed_in": "r²SCAN+U (U = 2.4 eV on Ni)", "starting_structure": "a calculated one from the Alexandria database"}, "values": {"magnetic_order": "ferromagnetic", "kind_of_order_is_decided_in_this_method": true, "net_moment_μB_per_formula_unit": 1.0, "magnetisation_T": 0.068, "site_moments_μB": {"Ni": 1.61, "Tc": -0.18}, "spin_polarisation_at_fermi_level_percent": -100, "whole_band_gap_of_the_insulating_spin_eV": 3.0, "list_of_orders": [{"order": "parallel spins", "energy_meV_per_magnetic_atom": 0}, {"order": "spins opposed in none of the Ni–Ni pairs at 5.24 Å and all at 6.82 Å", "energy_meV_per_magnetic_atom": 4.9}, {"order": "spins opposed in all of the Ni–Ni pairs at 5.24 Å and all at 6.82 Å", "energy_meV_per_magnetic_atom": 14.4}, {"order": "spins opposed in all of the Ni–Ni pairs at 5.24 Å and none at 6.82 Å", "energy_meV_per_magnetic_atom": 137}]}, "ground_state": {"method": "r²SCAN+U", "program": "dft", "energy_above_hull_meV_per_atom": 57}, "notes_on_the_results": {"notes": ["By their coarse meshes of k-points, the list's energies can be several meV off.", "The polarisation is averaged over about 0.1 eV, and is negative since it favours the minority spin.", "The crystal's relaxation moved far from the starting structure.", "The crystal's relaxation began in space group P-3m1 with 12 atoms in the primitive cell, and didn't keep that symmetry.", "The pairs that O bridges at over 140° are Ni–O–Tc at 3.53 Å (141°), all opposed.", "This is the lowest state found from 22 collinear starts. The list's distances and energies, per Ni, are from rougher runs with fewer k-points, on one structure close to the final one. With the two compared states relaxed and with the full k-points, the best other state lies 4.6 meV per Ni higher. The list leaves out further states, from +134 up.", "The starting structure's symmetry leaves electrons in a partly filled degenerate level, so strains that split it were tried too, and led to this state.", "The electrons with a U may settle in several states, and this is the lowest that a search found in this cell. The orbitals with a U have less symmetry than the starting structure, and the atoms were free to follow.", "It is a half-metal, with its gap in the majority spin.", "The crystal comes out as a metal with its U, which suits insulators: a U favours moments, and an order of charges or orbitals that would open a gap can be missed."]}}